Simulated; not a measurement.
{"formula": "Pt2Zn", "space_group": "Pnma", "property": "relaxed structure and formation energy", "method": {"name": "r²SCAN", "program": "our DFT code", "known_error": "On alloys and other crystals with few anions or none in our tests, it missed measured formation enthalpies by 0.05 eV per atom and volumes by 1.5% on average. Its competing phases and elements may have used any of our builds. Put on one zero, their energies agreed within 0.13 meV per atom in nine of ten, but about one magnetic run in fifty ended in another state."}, "notes": ["A learned potential took the relaxation's first steps, and DFT finished it. No distortion of lower symmetry was looked for, except any that an order of spins or orbitals brings, so the crystal may be unstable against one.", "The values with spin–orbit coupling rest on a further run, with no atom moved. All the others leave it out. In our tests on six compounds, our DFT code and VASP differed by 0.01 eV per atom on average in the coupling's effect on the formation energy.", "The hull is built from a list of measured and predicted phases of these elements, in the same method. Most of those were relaxed by a learned potential and then loosely by DFT, which in a few left the potential's cell as it was.", "In our tests the cohesive energies of 22 transition metals missed by 0.4 eV per atom on average, and a compound carries its elements' errors in proportion.", "The states at the Fermi level are averaged over about 0.1 eV.", "A label such as Pt1 counts that element's sites, in the structure's order.", "The formation energy is relative to fcc Pt and hcp Zn.", "Our list of phases has no other structure of this formula, so none was compared."], "structure": {"cell": {"a": 5.484, "b": 3.952, "c": 8.093}, "sites": [["Pt", "4c", 0.095, 0.25, 0.2354], ["Pt", "4c", 0.1374, 0.25, 0.578], ["Zn", "4c", 0.1445, 0.25, 0.9084]], "relaxed_in": "r²SCAN", "before_relaxation": {"source": "a calculated one from the Alexandria database", "space_group": "Pnma", "cell": {"a": 5.527, "b": 3.985, "c": 8.198}, "sites": [["Pt", "4c", 0.0952, 0.25, 0.237], ["Pt", "4c", 0.1386, 0.25, 0.5782], ["Zn", "4c", 0.1445, 0.25, 0.9085]]}}, "values": {"formation_energy_eV_per_atom": -0.449, "energy_above_hull_meV_per_atom": 5, "cohesive_energy_eV_per_atom": 4.73, "band_gap_eV": 0.0, "states_at_fermi_level_per_eV_per_atom": 0.48, "unenhanced_sommerfeld_coefficient_mJ_per_K2_per_mol_of_atoms": 1.12, "density_g_per_cm3": 17.25, "volume_Å3_per_atom": 14.62, "magnetic_order": "none", "formation_energy_with_spin_orbit_eV_per_atom": -0.419, "band_gap_with_spin_orbit_eV": 0.0, "states_at_fermi_level_with_spin_orbit_per_eV_per_atom": 0.5, "dimensions_of_bonding": 3, "is_polar": false, "nearest_neighbours_Å": {"Pt–Zn": 2.64}, "neighbours": {"Pt1": "5 Zn (2 at 2.64, 1 at 2.66 and 2 at 2.81 Å) and 7 Pt at 2.75 to 2.79 Å [cuboctahedron]", "Pt2": "5 Zn at 2.67 to 2.78 Å and 7 Pt (2 at 2.77, 1 at 2.78 and 4 at 2.79 Å) [cuboctahedron]", "Zn": "10 Pt at 2.64 to 2.81 Å and 2 Zn at 2.94 Å [cuboctahedron]"}, "lowest_mixture_of_other_formulas": [{"formula": "Pt3Zn", "space_group": "Pm-3m", "share_of_atoms": 0.667, "formation_energy_eV_per_atom": -0.364, "structure_is_from": "the Materials Project"}, {"formula": "PtZn", "space_group": "P4/mmm", "share_of_atoms": 0.333, "formation_energy_eV_per_atom": -0.632, "structure_is_from": "the Materials Project"}], "energy_above_that_mixture_meV_per_atom": 5}, "notes_on_the_results": {"notes": ["The relaxed crystal is itself among the listed phases, one built by analogy with a form of Pd₂Zn.", "No lower state came from starting with parallel spins."]}, "run_times": {"relaxation_and_ground_state": ["The learned potential PET-MAD, first guess at the structure, which DFT may not use (12 atoms): 12 s on 4 vCPUs (AMD EPYC).", "Our DFT code, r²SCAN single point, 5 runs (12 atoms): from 17 s (48 k-points, spin-polarised) to 45 s (500 k-points) on 4 vCPUs (Intel Xeon), summing to 2.3 min.", "Our DFT code, r²SCAN relaxation, 2 runs (12 atoms): 12 s (500 k-points, 4 steps) and 14 s (210 k-points, 5 steps) on 16 vCPUs (Intel Xeon).", "Our DFT code, r²SCAN single point with band energies (12 atoms, 240 k-points, bands at 240 k-points): 18 s on 16 vCPUs (Intel Xeon).", "Our DFT code, r²SCAN single point with density of states (12 atoms, 108 k-points, 864-point k-mesh for the density of states): 12 s on 16 vCPUs (Intel Xeon).", "Our DFT code, r²SCAN+SOC single point with density of states (12 atoms, 108 k-points, 864-point k-mesh for the density of states): 46 s on 16 vCPUs (Intel Xeon).", "Together these used 37 vCPU-minutes."]}}